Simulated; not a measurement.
{"reaction": "SiPh(OMe)3 + NH3 → Si(NH2)(OMe)3 + C6H6", "what": "Exchange of Ph in trimethoxy(phenyl)silane with NH3, in the gas", "ligands": {"Ph": "phenyl", "OMe": "methoxo", "NH2": "amido"}, "about": "Each species is calculated as one uncharged molecule in vacuum, in its lowest form found, whatever its form in a real solid, liquid or vapour. Molecules are chosen to fill series, and some have never been made.", "series": ["Exchange of X in Si(OMe)3X with NH3, in the gas", "Exchange of Ph in SiPh(OMe)3 with a co-reactant, in the gas"], "method": {"program": "The DFT code, in Gaussian basis sets, with all electrons and scalar relativity (X2C).", "structures": "Shapes, conformers and spins were searched with the learned potential OrbMol-v2. The lowest few of each spin were then relaxed in PBE0-D3(BJ), which also gave the harmonic vibrations. That used x2c-TZVPPall on C and H, and the energies' basis on other atoms.", "energies": "Single points on those structures, each with a search for lower electronic states, in x2c-TZVPPall (quadruple zeta from K on) with added diffuse functions, and with no counterpoise correction. Open shells are unrestricted, and so is a singlet where that lowers it. Each species has the spin that is lowest in ωB97M-V, which is the main method. ωB97M(2) is a double hybrid.", "CCSD(T)": "On restricted Hartree–Fock orbitals, in x2c-TZVPPall, plus MP2's change on going to x2c-QZVPPall with added diffuse functions. Hf to Hg instead have cc-pwCVTZ-PP and cc-pwCVQZ-PP, with core potentials. The valence is correlated, with any shells just under it, and the rest is frozen. It isn't extrapolated to a complete basis.", "thermal_terms": "An ideal gas at 1 bar, of rigid rotors with PBE0-D3(BJ)'s unscaled harmonic vibrations. The entropy of modes under about 100 cm⁻¹ is damped by Grimme's formula. Only one conformer counts, so entropies and free energies of floppy molecules are rough. All the methods share these terms, and the spin–orbit shift.", "charges_and_bond_orders": "Intrinsic charges and spin populations come from the DFT code's own form of intrinsic atomic orbitals, and bond orders are Wiberg–Mayer indices in similar orbitals.", "spin_orbit_coupling": "Only degenerate radicals' first-order lowering is counted, from their PBE0 orbitals, or for a free atom from the DFT code's built-in PBE atom."}, "check_against_measurements": "This reaction counts as unchecked, as the check had too few cases like it. On 30 measured exchange enthalpies (nearly all the mean, per ligand, of replacing all of a centre's halides, methyls or hydrides with HF or water), ωB97M-V is off by a mean of 5 kJ/mol (11%), and passes the marks that were set beforehand.", "check_of_the_search": "Of 139 random reactions that were searched again, with 2.5 times the effort and other random starts, 0 of 263 species and 2 of 32 saddles came out over 4 kJ/mol lower. The largest fall in a barrier was 41 kJ/mol (13%). The reaction enthalpies moved by a mean of 0.1 kJ/mol (0.04%). That leaves out 1 whose repeat hadn't ended.", "products_less_reactants": {"enthalpy_at_298_K_kJ_per_mol": {"ωB97M-V": -58.6, "PBE0-D3(BJ)": -54.1, "r²SCAN-D4": -58.4, "ωB97M(2)": -56.0, "CCSD(T)": -56.9}, "agreement": "The 5 values agree on its sign. They span 5 kJ/mol, or 8% of ωB97M-V's.", "its_parts_kJ_per_mol": {"ωB97M-V electronic energy": -57.7, "spin–orbit shift": 0.0, "PBE0-D3(BJ) zero-point energy": 3.1, "heating to 298 K": -4.0}, "PBE0-D3(BJ)_entropy_at_298_K_J_per_mol_K": 11, "ωB97M-V_Gibbs_energy_at_1_bar_kJ_per_mol": {"298 K": -62, "500 K": -66, "700 K": -70}, "D3(BJ)_dispersion's_part_of_PBE0's_value_kJ_per_mol": 10.2}, "barrier": {"path": "One step, in the reactant's spin, in which one molecule of the co-reactant binds to the centre, and passes a hydrogen to the leaving ligand's donor atom. No other mechanism was searched, and one may be faster. Any complex of the two reactants isn't calculated here. Where a Lewis acid meets a base such as NH3 or H2O, the barrier from their complex can be higher by 100 kJ/mol or more.", "search": "It's the lowest found in 40 tries with the learned potential OrbMol-v2, refined in PBE0-D3(BJ). Only the potential's own saddle, which lies close by, was followed downhill to both sides.", "check_against_measurements": "This kind of step is unchecked, as the check had no such case. A check on 9 measured activation energies (of β-hydride elimination from alkyls of B, Al and Ga, and of the decay of SiH4, Si2H6 and GeH4) missed its marks, as only 5 gave a saddle in PBE0. With ωB97M-V added for such saddles, 9 of the same cases give one, and ωB97M-V is off by a mean of 10 kJ/mol (6.3%), and most on Si2H6, whose saddle lies under its products. Its changes between like molecules are 83% off, and too few are clear for a verdict.", "from_the_separate_reactants_to_the_saddle_without_tunnelling": {"enthalpy_at_298_K_kJ_per_mol": {"ωB97M-V": 185.0, "PBE0-D3(BJ)": 172.9, "r²SCAN-D4": 167.8, "ωB97M(2)": 189.9, "CCSD(T)": 190.0}, "agreement": "The 5 values agree on its sign. They span 22 kJ/mol, or 12% of ωB97M-V's.", "its_parts_kJ_per_mol": {"ωB97M-V electronic energy": 193.4, "spin–orbit shift": 0.0, "PBE0-D3(BJ) zero-point energy": -2.4, "heating to 298 K": -6.0}, "PBE0-D3(BJ)_entropy_at_298_K_J_per_mol_K": -170, "ωB97M-V_Gibbs_energy_at_1_bar_kJ_per_mol": {"298 K": 236, "500 K": 269, "700 K": 301}, "D3(BJ)_dispersion's_part_of_PBE0's_value_kJ_per_mol": -15.3}, "saddle_in_PBE0-D3(BJ)": {"imaginary_wavenumber_cm⁻¹": 1300, "breaking": [{"bond": "N–H", "length_Å": 1.215, "order": 0.48}, {"bond": "Si–C", "length_Å": 2.343, "order": 0.3}], "forming": [{"bond": "C–H", "length_Å": 1.468, "order": 0.33}, {"bond": "Si–N", "length_Å": 1.848, "order": 0.58}], "moving_hydrogen's_intrinsic_charge_e": 0.3, "centre's_intrinsic_charge_e": 1.69, "atoms_Å": "Si 0.000 0.000 0.000; C 0.314 0.064 3.233; C -0.050 0.492 4.503; C -0.432 1.810 4.710; C -0.442 2.697 3.643; C -0.081 2.251 2.381; C 0.296 0.925 2.132; H 0.601 -0.970 3.084; H -0.035 -0.202 5.336; H -0.717 2.146 5.700; H -0.732 3.730 3.798; H -0.101 2.965 1.559; C -2.472 0.651 1.042; O -1.519 0.605 0.007; H -2.552 1.661 1.445; H -2.221 -0.023 1.864; H -3.436 0.358 0.622; C -0.994 -0.919 -2.356; O 0.072 -0.362 -1.635; H -1.342 -1.865 -1.923; H -1.847 -0.236 -2.396; H -0.655 -1.120 -3.374; C 0.524 -2.669 0.104; O 0.332 -1.426 0.738; H 0.899 -2.556 -0.915; H -0.413 -3.232 0.073; H 1.247 -3.242 0.688; N 1.545 1.006 -0.115; H 1.315 0.993 1.078; H 2.316 0.543 -0.581; H 1.425 1.929 -0.515"}}, "rates": {"method": "Transition-state theory for this one path, with no tunnelling or recrossing, for a free precursor molecule in 100 Pa of the co-reactant. It's capped where the step or its reverse would outrun the collisions of hard spheres 5 Å across. Where the two bind by over about 90 kJ/mol, most of the precursor can be held as their complex, and reacts more slowly than this. It's the forward rate alone, in the high-pressure limit, so a small molecule at a reactor's pressure can be far slower, and a surface far faster. The rates aren't checked against measurements, and an error of 10 kJ/mol changes one 8-fold at 300 °C. The methods share their entropies, whose error can be tenfold too, and isn't in the spread.", "200 °C": {"log10_of_the_rate_per_s": {"ωB97M-V": -19.2, "PBE0-D3(BJ)": -17.9, "r²SCAN-D4": -17.3, "ωB97M(2)": -19.7, "CCSD(T)": -19.7}, "spread_across_methods_in_powers_of_ten": 2.4, "in_ωB97M-V": {"set_by": "the saddle", "ΔH_kJ_per_mol": 185, "log10_of_the_prefactor_of_exp(−ΔH/RT)_per_s": 1.3}}, "300 °C": {"log10_of_the_rate_per_s": {"ωB97M-V": -15.5, "PBE0-D3(BJ)": -14.4, "r²SCAN-D4": -13.9, "ωB97M(2)": -15.9, "CCSD(T)": -15.9}, "spread_across_methods_in_powers_of_ten": 2.0, "in_ωB97M-V": {"set_by": "the saddle", "ΔH_kJ_per_mol": 186, "log10_of_the_prefactor_of_exp(−ΔH/RT)_per_s": 1.5}}, "400 °C": {"log10_of_the_rate_per_s": {"ωB97M-V": -12.9, "PBE0-D3(BJ)": -11.9, "r²SCAN-D4": -11.5, "ωB97M(2)": -13.2, "CCSD(T)": -13.2}, "spread_across_methods_in_powers_of_ten": 1.7, "in_ωB97M-V": {"set_by": "the saddle", "ΔH_kJ_per_mol": 187, "log10_of_the_prefactor_of_exp(−ΔH/RT)_per_s": 1.7}}}, "species": [{"species": "SiPh(OMe)3", "name": "trimethoxy(phenyl)silane", "formula": "C9H14O3Si", "spin": "singlet", "starts_relaxed": {"by the learned potential": 32, "by DFT, until clearly higher": 3}, "in_PBE0-D3(BJ)": {"bonds_to_the_centre": [{"ligand": "Ph", "count": 1, "distances_Å": {"Si–C": 1.852}, "bond_order": 0.8, "relaxed_force_constant_N_per_m": 316, "ligand's_intrinsic_charge_e": -0.31}, {"ligand": "OMe", "count": 3, "distances_Å": {"Si–O": 1.63}, "bond_order": 0.77, "relaxed_force_constant_N_per_m": 481, "ligand's_intrinsic_charge_e": -0.45}], "angles_degrees": {"C–Si–O": [107, 110, 114], "O–Si–O": [105, 107, 113]}, "centre's_charge_e": {"intrinsic": 1.68, "Bader": 3.18}, "dipole_moment_D": 0.94, "highest_filled_level_eV": -7.34, "orbital_gap_eV": 6.7, "zero_point_energy_kJ_per_mol": 578.7, "entropy_at_298_K_J_per_mol_K": 524, "strongest_harmonic_infrared_bands_[cm⁻¹,km/mol]": [[768, 156], [1147, 571], [1161, 179], [1216, 236], [3024, 183]], "atoms_Å": "Si 0.000 0.000 0.000; C 0.714 0.415 2.699; C 1.119 1.157 3.799; C 1.417 2.503 3.652; C 1.309 3.104 2.405; C 0.901 2.359 1.309; C 0.595 1.003 1.438; H 0.493 -0.640 2.824; H 1.206 0.684 4.770; H 1.736 3.085 4.508; H 1.545 4.155 2.288; H 0.823 2.831 0.337; C -2.369 -0.901 0.892; O -1.619 -0.178 -0.056; H -3.413 -0.894 0.578; H -2.302 -0.442 1.883; H -2.028 -1.938 0.959; C 0.030 0.437 -2.647; O 0.450 0.793 -1.348; H 0.329 -0.585 -2.896; H -1.056 0.517 -2.744; H 0.500 1.120 -3.354; C 1.979 -1.809 0.153; O 0.600 -1.522 0.087; H 2.481 -1.553 -0.785; H 2.097 -2.879 0.330; H 2.466 -1.263 0.967"}}, {"species": "NH3", "name": "ammonia", "formula": "H3N", "smiles": "N", "spin": "singlet"}, {"species": "Si(NH2)(OMe)3", "name": "aminotrimethoxysilane", "formula": "C3H11NO3Si", "spin": "singlet", "starts_relaxed": {"by the learned potential": 32, "by DFT, until clearly higher": 3}, "in_PBE0-D3(BJ)": {"bonds_to_the_centre": [{"ligand": "NH2", "count": 1, "distances_Å": {"Si–N": 1.697}, "bond_order": 0.86, "relaxed_force_constant_N_per_m": 422, "ligand's_intrinsic_charge_e": -0.37}, {"ligand": "OMe", "count": 3, "distances_Å": {"Si–O": 1.632}, "bond_order": 0.75, "relaxed_force_constant_N_per_m": 477, "ligand's_intrinsic_charge_e": -0.47}], "angles_degrees": {"N–Si–O": [105, 108, 118], "O–Si–O": [105, 106, 115]}, "centre's_charge_e": {"intrinsic": 1.76, "Bader": 3.25}, "dipole_moment_D": 1.12, "highest_filled_level_eV": -7.48, "orbital_gap_eV": 7.23, "zero_point_energy_kJ_per_mol": 407.3, "entropy_at_298_K_J_per_mol_K": 459, "strongest_harmonic_infrared_bands_[cm⁻¹,km/mol]": [[830, 133], [902, 166], [920, 167], [1151, 581], [1219, 316]], "atoms_Å": "Si 0.000 0.000 0.000; N 1.422 -0.236 -0.896; H 2.157 0.449 -0.914; H 1.440 -0.835 -1.703; C -0.957 2.389 -0.762; O -1.129 1.000 -0.622; H -0.132 2.622 -1.444; H -0.760 2.865 0.203; H -1.874 2.808 -1.179; C -2.035 -1.678 0.487; O -0.698 -1.465 0.092; H -2.254 -2.740 0.380; H -2.728 -1.106 -0.134; H -2.189 -1.394 1.533; C 1.315 0.087 2.342; O 0.406 0.667 1.435; H 1.558 0.827 3.105; H 2.238 -0.225 1.846; H 0.876 -0.788 2.832"}}, {"species": "C6H6", "name": "benzene", "formula": "C6H6", "smiles": "c1ccccc1", "spin": "singlet"}], "run_times": ["search over shapes, conformers and spins, with the learned potential OrbMol-v2, 4 runs (4 to 27 atoms): 11 to 170 s each on 4 vCPUs (AMD EPYC).", "PBE0-D3(BJ) relaxations and vibrations, in the DFT code (27 atoms): 103 s on 16 vCPUs (AMD EPYC).", "single points in four functionals, with PBE0's charges and bond orders, in the DFT code, 2 runs (27 to 31 atoms): 78 to 91 s each on 16 vCPUs (AMD EPYC).", "PBE0-D3(BJ) relaxations and vibrations, in the DFT code, 2 runs (4 to 12 atoms): 7 to 37 s each on 4 vCPUs (AMD EPYC).", "single points in four functionals, with PBE0's charges and bond orders, in the DFT code, 2 runs (4 to 12 atoms): 15 to 59 s each on 4 vCPUs (AMD EPYC).", "PBE0-D3(BJ) relaxations and vibrations, in the DFT code (19 atoms): 74 s on 8 vCPUs (AMD EPYC).", "single points in four functionals, with PBE0's charges and bond orders, in the DFT code (19 atoms): 62 s on 8 vCPUs (AMD EPYC).", "CCSD(T) in a triple-zeta basis, and MP2 in a quadruple-zeta one, in the DFT code, 2 runs (27 to 31 atoms): 44 to 73 s each on one H200.", "CCSD(T) in a triple-zeta basis, and MP2 in a quadruple-zeta one, in the DFT code (4 atoms): 3 s on 4 vCPUs (AMD EPYC).", "CCSD(T) in a triple-zeta basis, and MP2 in a quadruple-zeta one, in the DFT code, 2 runs (12 to 19 atoms): 21 to 257 s each on 16 vCPUs (AMD EPYC).", "search for the saddle point, with the learned potential OrbMol-v2 (31 atoms): 1,232 s on 4 vCPUs (AMD EPYC).", "PBE0-D3(BJ) saddle search and vibrations, in the DFT code (31 atoms): 127 s on 16 vCPUs (AMD EPYC)."]}